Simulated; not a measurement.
{"formula": "SrAg2ZnF8", "space_group": "P-1", "property": "magnetic ordering temperature, exchange couplings and magnons", "method": {"name": "r²SCAN fit to collinear orders' energies, with a classical Monte Carlo", "program": "The DFT code and UppASD 6.0.2", "known_error": "Our tests had too few crystals with such spins to give its error."}, "notes": ["These values belong to the calculated collinear order, which may well not be the real one, and another order would have others.", "The couplings are from the energies of collinear orders, with the relaxed crystal held. 23 runs were made, in cells of up to 24 atoms. The k-meshes have 30 to 60 points.", "The model leaves out anisotropy, which can hold a collinear order against a small gain.", "The Curie–Weiss temperature is much rougher than an ordering temperature, and can have the wrong sign where couplings compete.", "A coupling's neighbours are the number of such pairs that an atom of its first site has, on average.", "With the same couplings, quantum spins S would have mean-field and Curie–Weiss temperatures (S + 1)/S times as large as these classical ones.", "The remaining notes are on the crystal's structure and ground state.", "r²SCAN can choose the wrong magnetic order, or give one to a crystal that really has none."], "caution": "Some of these results are doubtful; see the notes after them.", "values": {"neel_temperature_K": 13, "mean_field_temperature_K": 38, "curie_weiss_temperature_K": -32, "model_keeps_the_order": false, "magnon_bandwidth_meV": null, "mean_spins_with_what_they_induce_μB": {"Ag": 1.0}, "chief_couplings": [{"pair": "Ag–Ag", "distance_Å": 3.44, "neighbours": 1, "spins": "opposed", "J_meV": 0.16}, {"pair": "Ag–Ag", "distance_Å": 4.0, "neighbours": 1, "spins": "parallel", "J_meV": 1.09}, {"pair": "Ag–Ag", "distance_Å": 4.37, "neighbours": 2, "spins": "parallel", "J_meV": 0.27}, {"pair": "Ag–Ag", "distance_Å": 5.24, "neighbours": 2, "spins": "opposed", "J_meV": -0.04}, {"pair": "Ag–Ag", "distance_Å": 5.4, "neighbours": 1, "spins": "opposed", "J_meV": -6.07}, {"pair": "Ag–Ag", "distance_Å": 5.75, "neighbours": 1, "spins": "parallel", "J_meV": -0.07}, {"pair": "Ag–Ag", "distance_Å": 5.87, "neighbours": 1, "spins": "parallel", "J_meV": -0.33}, {"pair": "Ag–Ag", "distance_Å": 6.37, "neighbours": 1, "spins": "opposed", "J_meV": -0.08}, {"pair": "Ag–Ag", "distance_Å": 6.69, "neighbours": 2, "spins": "opposed", "J_meV": -1.45}, {"pair": "Ag–Ag", "distance_Å": 7.31, "neighbours": 1, "spins": "parallel", "J_meV": -0.44}, {"pair": "Ag–Ag", "distance_Å": 7.46, "neighbours": 1, "spins": "opposed", "J_meV": -0.01}]}, "structure": {"cell": {"a": 4.373, "b": 5.242, "c": 7.431, "alpha": 84.18, "beta": 90.22, "gamma": 87.61}, "sites": [["Ag", "2i", 0.4755, 0.4891, 0.2697], ["Sr", "1a", 0, 0, 0], ["Zn", "1b", 0, 0, 0.5], ["F", "2i", 0.1198, 0.7671, 0.3007], ["F", "2i", 0.1343, 0.766, 0.7356], ["F", "2i", 0.3532, 0.2307, 0.4852], ["F", "2i", 0.4443, 0.2599, 0.9619]], "relaxed_in": "r²SCAN", "starting_structure": "a calculated one from the Alexandria database"}, "ground_state": {"method": "r²SCAN", "program": "dft", "energy_above_hull_meV_per_atom": 60, "magnetic_order": "antiferromagnetic"}, "notes_on_the_results": {"notes": ["They are fitted to E = −Σ J e·e over pairs of unit vectors, so a positive J favours parallel spins. There are 12 couplings, out to 7.5 Å, which take in those of longer bonds. Of the couplings, 1 is too small to tell from none, and taken as none. The fit has no separate term for 6 bonds within that reach, the shortest at 5.72 Å, so their couplings are either missing or taken in by others. The fit misses the energies by 0.01 meV per spin, where those energies span 10 meV per spin. Divalent silver is like divalent copper, for which KCuF₃ came out over four times too warm, and it has hardly been tested here.", "All of one atom's couplings add up to: Ag +9.76 meV. In such a sum each counts as positive where it favours this order. In the model, parallel spins lie 9.0 meV per spin above this order, with the structure held.", "Cooled in UppASD, the model ends in a spiral or canted state, 0.04 meV per spin below this order. That gain is 0.9% of the cooled state's energy. In that state the Ag–Ag pairs at 4.37 Å that are parallel in this order have a mean cosine of +0.17, and the Ag–Ag pairs at 7.31 Å that are parallel in this order have a mean cosine of −0.18.", "In a classical Monte Carlo (UppASD) the cooled state orders at 13 K, against 38 K in mean field. That state isn't the collinear order that was calculated, but is nearly level with it and has no net moment either, so its temperatures are taken for the crystal's.", "The remaining notes are on the crystal's structure and ground state.", "Without a U, the gap in r²SCAN of a compound with moments on an open d shell can be several times too narrow."]}, "run_times": {"this_property": ["r²SCAN single point, 21 runs (24 atoms, spin-polarised): from 7 s (30 k-points) to 15 s (36 k-points) on 16 vCPUs (AMD EPYC), summing to 3.6 min.", "r²SCAN single point, 2 runs (12 atoms, 60 k-points, spin-polarised): 14 to 21 s each on 4 vCPUs (AMD EPYC).", "UppASD, classical Heisenberg Monte Carlo temperature scan with the model's ground state (4 spins and 28 couplings per cell, supercells of some thousands of spins): 40 s on 16 vCPUs (AMD EPYC).", "Together these used 71 vCPU-minutes."]}}